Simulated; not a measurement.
{"formula": "Sr2ZnIn2", "space_group": "Amm2", "property": "orbital make-up of the electronic states", "method": {"name": "r²SCAN, with Löwdin's projections of the states", "program": "our DFT code", "known_error": "In our tests on 61 crystals, our DFT code and VASP agreed within 0.05 eV on a centre and 1 point on a share nine times in ten, but another choice of orbitals often changes a share by 10 to 60% of itself, and typically moves a centre by 0.1 eV, or by 0.3 for an early metal's d and 0.7 for a metal's p."}, "notes": ["Our DFT code projects the states on free atoms' orbitals, made orthogonal by Löwdin's method, and our own script averages over energy, so counts and shares are approximate.", "A shell's centre is the mean energy of the middle 80% of its filled states, over all its element's atoms, and its marks are the means around their 10% and 90% points. Its count includes its share of the bonds, so a formally empty shell has one too.", "In our tests against measurement (in arXiv:1505.05245 and arXiv:2007.11150), r²SCAN put the d states of Zn and Cd 1.6 to 3.2 eV too high.", "Energies are from the Fermi level, and states are counted down to −17 eV. A shell may have gaps between its marks, so its centre is a mean and needn't be a level. Weight in a distant band can pull a mark far out, and the centre too.", "Densities of states are of both spins, and are converged to about 5%, except beside narrow peaks and in dips. Those at the Fermi level are averaged over about 0.1 eV, so beside a steep edge they take in its tail.", "The rest of the states lies in shells that aren't named, such as most elements' outer s, or in no orbital, as between the atoms. Most metals' empty p shells aren't projected on, so their neighbours' counts and shares take in part of that weight.", "The empty d shell of Sr is projected on for the shares, and not for the counts.", "The d shell of Sr is wide enough to take in part of the neighbours' states, so its weight at the Fermi level can be too high.", "These states are calculated without spin–orbit coupling, which would split In 5p."], "values": {"filled_shells": {"Zn 3d": {"electrons_per_atom": 10.0, "centre_eV": -7.53, "lower_mark_eV": -7.6, "upper_mark_eV": -7.5}, "In 5s": {"electrons_per_atom": 1.5, "centre_eV": -5.38, "lower_mark_eV": -7.2, "upper_mark_eV": -2.3}, "In 5p": {"electrons_per_atom": 2.9, "centre_eV": -1.66, "lower_mark_eV": -4.7, "upper_mark_eV": -0.4}}, "states_at_the_fermi_level_per_eV_per_atom": 0.55, "mean_states_per_eV_per_atom_in_ranges_from_the_fermi_level": {"−1.5 to 0 eV": 0.58, "−0.3 to 0 eV": 0.46, "0 to 0.3 eV": 0.69, "0 to 1.5 eV": 0.56}, "shares_at_the_fermi_level_percent": {"Sr 4d": 43, "In 5p": 41, "In 5s": 2, "the rest": 14}, "states_at_the_fermi_level_per_eV_per_atom_of_its_element": {"Sr 4d": 0.58, "Zn 3d": 0.007, "In 5s": 0.034, "In 5p": 0.56}}, "structure": {"cell": {"a": 4.21, "b": 4.748, "c": 14.981}, "sites": [["Sr", "2a", 0, 0, 0], ["Sr", "2a", 0, 0, 0.242], ["Zn", "2b", 0.5, 0, 0.4199], ["In", "2b", 0.5, 0, 0.6155], ["In", "2b", 0.5, 0, 0.8245]], "relaxed_in": "r²SCAN", "starting_structure": "a calculated one from the Alexandria database"}, "ground_state": {"method": "r²SCAN", "program": "our DFT code", "energy_above_hull_meV_per_atom": 78, "magnetic_order": "none"}, "notes_on_the_results": {"notes": ["Within 1.5 eV of the Fermi level the density of states, per eV and atom and averaged over about 0.1 eV, is highest (0.74) at −1.05 eV. Within 1.5 eV of the Fermi level it is lowest (0.42) at +1.30 eV.", "The remaining notes are on the crystal's structure and ground state.", "Another structure of this formula, one from Alexandria in space group C2/m, lies 51 meV per atom below the crystal."]}, "run_times": {"this_property": ["Our DFT code, r²SCAN single point with density of states, 2 runs (5 atoms, 576 k-points, 3,600-point k-mesh for the density of states): 55 to 77 s each on 16 vCPUs (Intel Xeon).", "Of these, the runs added for the analysis of the shells (methods run: r²SCAN) used 15 vCPU-minutes.", "Of these, the runs added for the analysis of the Fermi level (methods run: r²SCAN) used 21 vCPU-minutes.", "A calculation may also rest on runs that weren't added for it."]}}